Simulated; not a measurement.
{"formula": "TlBaSrCa2Cu3O9", "space_group": "Pm", "property": "magnetic ground state among collinear orders", "method": {"name": "r²SCAN", "program": "dft", "known_error": "On oxides and halides that come out as metals without a U in our tests, it told rightly whether a magnet has a net moment or is an antiferromagnet in 25 of 44, and gave moments to 32 of 38 that have no magnetic order. Its competing phases and elements may have used any of our builds. Put on one zero, their energies agreed within 0.13 meV per atom in nine of ten, but about one magnetic run in fifty ended in another state."}, "notes": ["The moments are spins alone, and a site's is that within a sphere whose radius is about 0.4 of its atom's shortest bond.", "A label such as Cu1 counts that element's sites, in the structure's order.", "The values with spin–orbit coupling rest on a further run, with no atom moved and the spins started along c. All the others leave it out.", "r²SCAN binds monovalent Cu in oxides too weakly against divalent Cu and the metal, by about 0.1 eV for each Cu atom in our test against measurement. So it makes Cu₂O unstable against CuO and Cu, though the real one is stable.", "Without a U, r²SCAN can turn an insulating oxide or halide with moments into a metal.", "r²SCAN can give a metal moments that are too large, or that the real one lacks, and can choose the wrong order."], "caution": "Some of these results are doubtful; see the notes after them.", "structure": {"cell": {"a": 3.798, "b": 3.784, "c": 15.602, "beta": 90.09}, "sites": [["Tl", "1a", -0.0181, 0, 0.0025], ["Ba", "1b", 0.4262, 0.5, 0.8318], ["Sr", "1b", 0.4238, 0.5, 0.1645], ["Ca", "1b", 0.4238, 0.5, 0.3859], ["Ca", "1b", 0.4252, 0.5, 0.5969], ["Cu", "1a", 0.9246, 0, 0.4909], ["Cu", "1a", 0.9227, 0, 0.2804], ["Cu", "1a", 0.9255, 0, 0.699], ["O", "1a", 0.4246, 0, 0.4907], ["O", "1a", 0.4226, 0, 0.29], ["O", "1a", 0.4255, 0, 0.6912], ["O", "1a", 0.9077, 0, 0.1362], ["O", "1a", 0.9169, 0, 0.8687], ["O", "1b", 0.3482, 0.5, 0.0056], ["O", "1b", 0.9246, 0.5, 0.4906], ["O", "1b", 0.9237, 0.5, 0.2909], ["O", "1b", 0.9261, 0.5, 0.69]], "relaxed_in": "r²SCAN", "starting_structure": "a calculated one from the Materials Project"}, "values": {"magnetic_order": "antiferromagnetic", "kind_of_order_is_decided_in_this_method": true, "net_moment_μB_per_formula_unit": 0.0, "site_moments_μB": {"Cu1": [0.21, -0.21], "Cu2": [0.05, -0.05], "Cu3": [0.17, -0.17]}, "with_spin_orbit": {"sizes_of_spin_moments_μB": {"Cu": {"from": 0.03, "to": 0.29}}}, "without_it_on_the_same_k_points": {"sizes_of_spin_moments_μB": {"Cu": {"from": 0.03, "to": 0.29}}}, "list_of_orders": [{"order": "spins opposed in all of the Cu1–Cu1 pairs at 3.79 Å (0.3 μB on only half of the Cu)", "energy_meV_per_magnetic_atom": -2.2}, {"order": "parallel spins (0.2 μB on only half of the Cu)", "energy_meV_per_magnetic_atom": 0}, {"order": "spins opposed in all of the Cu1–Cu3 pairs at 3.25 Å, none of the Cu1–Cu1 pairs at 3.79 Å and none of the Cu3–Cu3 pairs at 3.79 Å", "energy_meV_per_magnetic_atom": 1.6}]}, "ground_state": {"method": "r²SCAN", "program": "dft", "energy_above_hull_meV_per_atom": 15}, "notes_on_the_results": {"notes": ["By their coarse meshes of k-points, the list's energies can be several meV off.", "Spins are opposed in all of the Cu1–Cu3 pairs at 3.25 Å and in all of the Cu1–Cu1 pairs at 3.79 Å. The pairs that O bridges at over 140° are Cu–O–Cu at 3.79 Å (172 to 180°), all opposed.", "This is the lowest state found from ten collinear starts. The list's distances and energies, per magnetic atom, are from rougher runs with fewer k-points, on the structure relaxed from parallel spins. The order that ends lowest has all of Cu1–Cu3 at 3.25 Å, all of Cu1–Cu1 at 3.79 Å and all of Cu3–Cu3 at 3.79 Å opposed. With the full k-points, and relaxed only where that promised a gain, this state lies 4.2 meV per magnetic atom below the state without moments. Relaxing this order promised next to no gain, so its structure is the one to which the parallel start relaxed. The list leaves out the state without moments, which lies at +4.0. The atoms that count as magnetic here are 2/3 of the Cu."]}}